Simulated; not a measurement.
{"formula": "LaAlO3", "space_group": "R-3c", "property": "the elastic constants, and the bulk, shear and Young's moduli", "method": {"name": "small strains, starting from the crystal as relaxed in r²SCAN+D3", "program": "our DFT code", "run_in": "r²SCAN+D3", "as_run": ["Our DFT code strained the relaxed crystal, in r²SCAN+D3."], "in_general": "The cell is strained slightly along each independent direction, its atoms are relaxed, and the elastic constants are read from the stresses, in the ground state's own method and magnetic order. The moduli are Hill's means for a dense polycrystal at 0 K. They say how a perfect crystal gives at first, and nothing of when it yields or breaks. Our DFT code, VASP or ABINIT gives the forces and stresses, and our own scripts fit the constants to them. Outside our DFT code they also relax the atoms, and they correct VASP's stress for its cutoff."}, "notes": ["Our DFT code strained the relaxed crystal, in r²SCAN+D3."], "structure": {"cell": {"a": 5.35, "c": 13.069}, "sites": [["La", "6a", 0, 0, 0.25], ["Al", "6b", 0, 0, 0], ["O", "18e", 0.4722, 0, 0.25]], "relaxed_in": "r²SCAN+D3", "starting_structure": "a measured one from the Crystallography Open Database"}, "values": {"bulk_modulus_in_GPa": 205, "shear_modulus_in_GPa": 114, "Young's_modulus_in_GPa": 288}, "notes_on_the_results": {"notes": ["Elastic constants in GPa (atoms relaxed under strains of about 1%, x along a and y in the plane of a and b): C₁₁ = 362, C₁₂ = 140, C₁₃ = 107, C₃₃ = 418, C₄₄ = 127, C₁₄ = 53.2.", "A polycrystal, by Hill's mean: bulk modulus 205 GPa, shear modulus 114 GPa, Young's modulus 288 GPa, Poisson's ratio 0.27."]}, "run_times": {"this_calculation": ["Our DFT code, r²SCAN+D3 relaxation in a fixed cell for the elastic constants, 4 runs (10 atoms, 6×6×6 k-mesh): from 8 s (5 steps) to 29 s (9 steps) on 16 vCPUs, summing to 67 s.", "Our DFT code, r²SCAN+D3 relaxation in a fixed cell for the elastic constants (10 atoms, 6×6×6 k-mesh, 1 step): 8 s on 4 vCPUs (AMD EPYC).", "Together these used 18 vCPU-minutes."]}}